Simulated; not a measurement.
{"formula": "Zr2NiRuBi2", "space_group": "I-42d", "property": "elastic stiffness", "method": {"name": "r²SCAN, from the stresses under strains of about 1% with the atoms relaxed, at 0 K", "program": "dft", "known_error": "In our tests of r²SCAN on semiconductors and insulators without moments, the bulk modulus was typically 6% from the measured one (167 crystals), and the shear modulus 4%, mostly too high (57)."}, "notes": ["The constants are the independent ones, in Voigt's notation, with x along a and y in the plane of a and b.", "The first three moduli are a polycrystal's, as Hill's means of Reuss's and Voigt's bounds, and they give the sound speeds and the Debye temperature. The hydrostatic bulk modulus is a single crystal's, in the limit of zero pressure. The minimum conductivity is Cahill's estimate of what vibrations alone would carry in the same solid fully disordered, at high temperature, and isn't the crystal's.", "An elastically stable crystal can still have unstable vibrations.", "The values leave out spin–orbit coupling.", "The remaining notes are on the crystal's structure and ground state.", "Without spin–orbit coupling, the gap in r²SCAN of a compound of Pb, Bi or Po can be far wider than the real one, as it is in PbTe and Bi₂Te₃."], "structure": {"cell": {"a": 6.333, "c": 12.638}, "sites": [["Zr", "8d", 0.2538, 0.25, 0.125], ["Ni", "4a", 0, 0, 0], ["Ru", "4b", 0, 0, 0.5], ["Bi", "8d", 0.7592, 0.25, 0.125]], "relaxed_in": "r²SCAN", "starting_structure": "a calculated one from the Open Quantum Materials Database"}, "values": {"bulk_modulus_GPa": 127, "shear_modulus_GPa": 60.6, "young_modulus_GPa": 157, "poisson_ratio": 0.29, "elastically_stable": true, "elastic_constants_GPa": {"C11": 221, "C12": 79.7, "C13": 79.8, "C33": 220, "C44": 54.9, "C66": 54.3}, "density_g_per_cm3": 9.96, "hydrostatic_bulk_modulus_GPa": 127, "bulk_modulus_bounds_GPa": [127, 127], "shear_modulus_bounds_GPa": [60.1, 61.1], "universal_anisotropy_index": 0.08, "bulk_over_shear_modulus": 2.09, "young_moduli_along_x_y_z_GPa": [179, 179, 178], "linear_compressibilities_along_x_y_z_per_TPa": [2.62, 2.62, 2.64], "longitudinal_sound_speed_km_per_s": 4.57, "transverse_sound_speed_km_per_s": 2.47, "mean_sound_speed_km_per_s": 2.75, "debye_temperature_K": 296, "minimum_lattice_thermal_conductivity_W_per_m_K": 0.69}, "ground_state": {"method": "r²SCAN", "program": "dft", "energy_above_hull_meV_per_atom": 0, "magnetic_order": "none"}, "run_times": {"this_property": ["r²SCAN relaxation in a fixed cell for the elastic constants, 4 runs (12 atoms, 200 k-points, 4 steps): 30 to 49 s each on 16 vCPUs (AMD EPYC), summing to 2.6 min."]}}